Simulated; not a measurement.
{"series": "Knocking atoms off bare Ge(100), with buckled dimers (p(2×2)), then modified (added HCl: 4 in the cell, or 3.1 per nm²), along the normal", "what_changes": "the kicked atoms", "about": "These values are gathered from the members' own records, and the series may have further members that aren't given here. A pair of members is compared in the methods that have both. The methods disagree on it if two put it in opposite orders, each by more than any stated margin, and it's otherwise too close to tell if one is within that margin. Signs are counted likewise. A percentage is null where the mean size is within the margin. Agreement between methods doesn't show that they're right.", "quantities": [{"quantity": "the least kick that takes it off, in eV", "methods_and_checks": ["Molecular dynamics in r²SCAN in VASP, on few k-points, with each threshold found to within 3%. Where surfaces are compared, each has one site, chosen for its few bonds to the host, and beside a foreign atom if any is. It needn't be the easiest site. A group's atoms all get the same velocity, and the threshold for a recoil of just one of them could be quite different. A sample was searched again in other functionals. Three thresholds in r²SCAN were checked against electron-beam damage. A threshold's largest part is the energy to free an atom, which was checked by 24 elements' cohesive energies, without zero-point or spin–orbit terms. In r²SCAN those are a mean of 0.36 eV (6%) off, and the differences between elements 0.51 eV (25%), of which 94% have the right sign. The three thresholds meet the marks that were set beforehand, but those differences miss theirs, of 20%, so a comparison between elemental solids is rough."], "members": [{"member": "Cl from atom 53, with 1 bond to Ge", "r²SCAN": 3.96}, {"member": "GeCl from atom 49, with 3 bonds to Ge", "note": "After a weaker kick it comes back while moving fast sideways, and might then bounce off.", "r²SCAN": 6.69}, {"member": "H from atom 52, with 1 bond to Ge", "r²SCAN": 3.24}]}, {"quantity": "the frozen removal energy, in eV", "methods_and_checks": ["In VASP, on few k-points. The energy to take the kicked atoms far away with every atom frozen, theirs and the slab's, as single points on the r²SCAN structure. The slab and the free atoms are each neutral, and each the lowest that a few starting spins led to. The other methods start from r²SCAN's electronic states, and only rVV10 has long-range dispersion. Nothing relaxes, so it's more than a desorption energy. It can't be measured."], "members": [{"member": "Cl from atom 53, with 1 bond to Ge", "r²SCAN": 3.63, "r²SCAN+rVV10": 3.72, "PBEsol": 3.88, "RPBE": 3.4, "HSE06": 3.63}, {"member": "GeCl from atom 49, with 3 bonds to Ge", "r²SCAN": 5.1, "r²SCAN+rVV10": 5.33, "PBEsol": 5.05, "RPBE": 4.12, "HSE06": 5.17}, {"member": "H from atom 52, with 1 bond to Ge", "r²SCAN": 3.17, "r²SCAN+rVV10": 3.18, "PBEsol": 3.15, "RPBE": 2.94, "HSE06": 3.14}], "agreement": {"margin": 0.1, "all methods": {"on_each_member's_sign": {"agree": 3, "disagree": 0}, "on_each_pair's_order": {"agree": 3, "disagree": 0}}, "r²SCAN+rVV10 against r²SCAN": {"on_each_member's_sign": {"agree": 3, "disagree": 0}, "on_each_pair's_order": {"agree": 3, "disagree": 0}, "mean_difference": 0.11, "mean_absolute_difference_as_percent_of_the_mean_size": 2.8, "mean_absolute_difference_in_changes_between_members_as_percent_of_their_mean_size": 11.4}, "PBEsol against r²SCAN": {"on_each_member's_sign": {"agree": 3, "disagree": 0}, "on_each_pair's_order": {"agree": 3, "disagree": 0}, "mean_difference": 0.06, "mean_absolute_difference_as_percent_of_the_mean_size": 2.7, "mean_absolute_difference_in_changes_between_members_as_percent_of_their_mean_size": 15.5}, "RPBE against r²SCAN": {"on_each_member's_sign": {"agree": 3, "disagree": 0}, "on_each_pair's_order": {"agree": 3, "disagree": 0}, "mean_difference": -0.48, "mean_absolute_difference_as_percent_of_the_mean_size": 12.1, "mean_absolute_difference_in_changes_between_members_as_percent_of_their_mean_size": 38.9}, "HSE06 against r²SCAN": {"on_each_member's_sign": {"agree": 3, "disagree": 0}, "on_each_pair's_order": {"agree": 3, "disagree": 0}, "mean_difference": 0.0133, "mean_absolute_difference_as_percent_of_the_mean_size": 0.8, "mean_absolute_difference_in_changes_between_members_as_percent_of_their_mean_size": 5.2}}}]}